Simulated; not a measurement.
{"formula": "ScHf3Ir2", "space_group": "Pmc2_1", "property": "electric field gradients and quadrupole couplings", "method": {"name": "r²SCAN", "program": "dft", "known_error": "These runs use's own PAW data, which differ from the ground state's."}, "notes": ["The gradients are for atoms at rest. Vzz is the tensor's principal value of largest size. A coupling is the size of eQVzz/h, for the isotope's tabulated quadrupole moment Q (Stone, IAEA, INDC(NDS)-0833, 2021). A site's number counts its element's sites in the structure's order.", "Spin–orbit coupling is left out, which can move the gradients at and beside Hf and Ir. In our tests it moved some heavy elements' by next to nothing, and Bi's in Bi₂Se₃ by over half."], "caution": "Some of these results are doubtful; see the notes after them.", "values": {"sites": {"Sc": {"Vzz_1e21_V_per_m2": -1.41, "asymmetry": 0.25, "isotope": "45Sc", "quadrupole_coupling_size_MHz": 7.49, "highest_NQR_line_MHz": 1.59}, "Hf1": {"Vzz_1e21_V_per_m2": 11.7, "asymmetry": 0.14, "isotope": "177Hf", "quadrupole_coupling_size_MHz": 956, "highest_NQR_line_MHz": 204}, "Hf2": {"Vzz_1e21_V_per_m2": -11.3, "asymmetry": 0.75, "isotope": "177Hf", "quadrupole_coupling_size_MHz": 921, "highest_NQR_line_MHz": 186}, "Hf3": {"Vzz_1e21_V_per_m2": -10.6, "asymmetry": 0.28, "isotope": "177Hf", "quadrupole_coupling_size_MHz": 867, "highest_NQR_line_MHz": 184}, "Ir1": {"Vzz_1e21_V_per_m2": 24.8, "asymmetry": 0.23, "Vzz_axis": "at 18° to its shortest bond (to Hf)", "isotope": "191Ir", "quadrupole_coupling_size_MHz": 489, "highest_NQR_line_MHz": 247}, "Ir2": {"Vzz_1e21_V_per_m2": 25.4, "asymmetry": 0.19, "Vzz_axis": "at 13° to its shortest bond (to Hf)", "isotope": "191Ir", "quadrupole_coupling_size_MHz": 501, "highest_NQR_line_MHz": 252}}}, "structure": {"cell": {"a": 4.5, "b": 8.074, "c": 6.591}, "sites": [["Sc", "2a", 0, 0.0744, 0], ["Hf", "2a", 0, 0.3283, 0.3639], ["Hf", "2b", 0.5, 0.1684, 0.6601], ["Hf", "2b", 0.5, 0.4251, 0.0195], ["Ir", "2a", 0, 0.3421, 0.7654], ["Ir", "2b", 0.5, 0.1648, 0.2607]], "relaxed_in": "r²SCAN", "starting_structure": "a calculated one from the Alexandria database"}, "ground_state": {"method": "r²SCAN", "program": "dft", "energy_above_hull_meV_per_atom": 0, "magnetic_order": "none"}, "notes_on_the_results": {"notes": ["By Löwdin's projections in the DFT code, Ir1's d orbitals hold 7.97 electrons, and dxy + dx²−y² − (dxz + dyz)/2 − dz² is −0.05, with z along the axis of Vzz; Ir2's d orbitals hold 7.98 electrons, and dxy + dx²−y² − (dxz + dyz)/2 − dz² is 0.00, with z along the axis of Vzz. These counts move charge from anions to cations, so they compare only between sites with like neighbours, and to about 0.03 electron. A positive imbalance makes Vzz more positive, but uneven p orbitals, which aren't counted, often outweigh it.", "The gradient at Ir1 and Ir2 is less sure than the known error says.", "At Sc, Hf1, Hf2 and Hf3, a coarser mesh of k-points may change the gradient by up to a quarter, or by 0.04 × 10²¹ V/m² where it is small."]}, "run_times": {"this_property": ["r²SCAN single point with electric field gradients (12 atoms, 792 k-points): 4.7 min on 4 vCPUs (Intel Xeon).", "r²SCAN single point with electric field gradients on a coarser k-mesh as a check (12 atoms, 360 k-points): 2.7 min on 4 vCPUs (Intel Xeon).", "r²SCAN single point (12 atoms, 360 k-points): 96 s on 4 vCPUs (AMD EPYC).", "Together these used 36 vCPU-minutes."]}}